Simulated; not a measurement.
{"formula": "Mg2TiO4", "space_group": "Pbam", "property": "electronic permittivity and Born charges", "method": {"name": "HSE06 perturbation theory, with the ions held, on the structure from r²SCAN", "program": "dft", "known_error": "In our tests of HSE06 on 19 crystals without moments, the electronic permittivity was typically 2% from the measured one, and at worst 35% too low."}, "notes": ["The indices and the reflectance, at normal incidence, hold well below the gap and above the vibrations, and the polarisability is by Clausius and Mossotti's relation. A single permittivity is a mean over directions, and the single index and the reflectance follow from the mean electronic permittivity. The principal indices are listed lowest first, and the birefringence is their spread.", "Tensors have x along a and y in the plane of a and b, and a Born tensor is that of the atom at its site's listed position, with a row for each direction of the field. An element's sites are numbered in the structure's order.", "The structure's stability wasn't tested in HSE06.", "The remaining notes are on the crystal's structure and ground state.", "In a wide-gap oxide of Ti, V, Nb, Ta, Mo or W, the gap in r²SCAN is typically 0 to 15% below the measured edge of absorption, by our tests."], "caution": "The crystal's structure or ground state is in some doubt; see the notes after the results.", "structure": {"cell": {"a": 5.089, "b": 9.532, "c": 2.941}, "sites": [["Mg", "4g", 0.0209, 0.2903, 0], ["Ti", "2b", 0, 0, 0.5], ["O", "4g", 0.2095, 0.0786, 0], ["O", "4h", 0.206, 0.8245, 0.5]], "relaxed_in": "r²SCAN", "starting_structure": "a calculated one from the Alexandria database"}, "values": {"electronic_permittivity": 3.86, "refractive_index": 1.97, "principal_refractive_indices": [1.849, 1.963, 2.079], "birefringence": 0.23, "reflectance_below_the_gap": 0.106, "electronic_polarisability_Å3_per_formula_unit": 8.32, "electronic_permittivity_tensor": [[3.42, 0, 0], [0, 3.85, 0], [0, 0, 4.32]], "born_charges_e": [{"site": "Mg", "mean": 2.18, "tensor": [[2.23, 0.03, 0], [0.27, 2.36, 0], [0, 0, 1.97]]}, {"site": "Ti", "mean": 5.09, "tensor": [[3.57, -0.54, 0], [-0.48, 4.83, 0], [0, 0, 6.86]]}, {"site": "O1", "mean": -2.49, "tensor": [[-1.99, -0.66, 0], [-0.57, -2.02, 0], [0, 0, -3.46]]}, {"site": "O2", "mean": -2.24, "tensor": [[-2.02, 0.78, 0], [0.77, -2.75, 0], [0, 0, -1.94]]}]}, "measured": ["Measured on Mg2TiO4 (cubic, Fd-3m): refractive index 1.959 (at 589 nm)."], "ground_state": {"method": "r²SCAN", "program": "dft", "energy_above_hull_meV_per_atom": 67, "magnetic_order": "none"}, "notes_on_the_results": {"notes": ["The remaining notes are on the crystal's structure and ground state.", "Another structure of this formula, one from the Materials Project in space group P4_122, lies 62 meV per atom below the crystal."]}, "run_times": {"this_property": ["HSE06 single point (14 atoms, 24 k-points): 12 s on 16 vCPUs (Intel Xeon).", "HSE06 DFPT permittivity and Born charges with their ground state (14 atoms, 24 k-points, further k-points of its own for the field's response): 41 s on 16 vCPUs (Intel Xeon).", "Together these used 14 vCPU-minutes."]}}